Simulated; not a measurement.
{"formula": "Sc3CuAu2Zn3", "space_group": "P-62m", "property": "optical response and colour of a metal", "method": {"name": "r²SCAN", "program": "dft", "known_error": "In our tests on 21 metals, its reflectance near 633 nm missed the measured one by 4 percentage points in the median, but by 19 to 28 in copper, TiN and AuAl₂, and in an earlier test by 38 in VN."}, "notes": ["The spectrum is that of independent particles, without local fields or spin–orbit coupling. The free electrons' damping isn't calculated, but taken as 0.1 eV. The transitions between bands are smeared by 0.1 eV, and their lifetimes, which would smooth peaks and dips, are left out.", "A reflectance is a flat surface's at normal incidence, and the colour is that of its mirror reflection in daylight. They and ε are means over polarisations. The film is free-standing and has that mean ε, and the sunlight is AM1.5G. The sphere is far smaller than the wavelength, and a value for a range is a mean over photon energy.", "r²SCAN puts the filled d bands of Au too high, so any transitions from them begin too low, in a true metal by some tenths of an eV.", "The lowest plasmon is taken as the first energy at which ε₁ rises through zero with an ε₂ under 2, or under 5 if that zero is sharp. The strongest peak of energy loss can lie far higher. Over 8 eV ε₁ often grazes zero, so the plasmon can be many eV wide, and another zero could have counted. Its energy hasn't been tested against measurement."], "values": {"unscreened_plasma_energy_of_free_electrons_eV": 4.68, "least_unscreened_plasma_energy_over_polarisations_eV": 3.9, "polarisation_of_plasmon_and_onset": "along c", "lowest_plasmon_eV": 12.36, "interband_onset_eV": null, "reflectance_percent": {"450 nm": 50, "550 nm": 58, "633 nm": 62, "650 nm": 62}, "permittivity_at_633_nm": {"ε1": -7.4, "ε2": 21}, "interband_ε2": {"0.5 eV": 68, "0.75 eV": 45, "1 eV": 33, "1.25 eV": 20, "1.5 eV": 22, "2 eV": 19, "3 eV": 10, "5 eV": 6.8}, "plasmonic_quality_−ε1/ε2_at_633_nm": 0.35, "colour_CIELAB": {"L*": 81, "a*": -1, "b*": 7, "C*": 7}, "sunlight_absorbed_by_an_opaque_piece_percent": 37, "daylight_through_a_10_nm_film_percent": 26, "width_of_hyperbolic_range_eV": 0.0, "absorption_of_a_small_sphere_in_water_um2_per_um3": {"400 to 700 nm": 20, "700 to 1350 nm": 5.5}, "mean_interband_ε2_from_800_to_2500_nm": 35}, "structure": {"cell": {"a": 7.077, "c": 3.611}, "sites": [["Sc", "3f", 0.4012, 0, 0], ["Cu", "1a", 0, 0, 0], ["Au", "2d", "1/3", "2/3", 0.5], ["Zn", "3g", 0.7572, 0, 0.5]], "relaxed_in": "r²SCAN", "starting_structure": "a calculated one from the Open Quantum Materials Database"}, "ground_state": {"method": "r²SCAN", "program": "dft", "energy_above_hull_meV_per_atom": 0, "magnetic_order": "none"}, "notes_on_the_results": {"notes": ["The free electrons' plasma energy is 4.68 eV (3.9 across c and 5.9 along c). The plasmon is given for light polarised along c, where the crystal conducts best. That polarisation's ε₁ first rises through zero at 2.85 eV, but with an ε₂ of 9.3 that is too damped to count as a plasmon. The lowest zero that is sharp, or has little loss, is the plasmon at 12.36 eV.", "For light polarised along c, the ε₂ of the transitions between bands is already over 1 at 0.3 eV, the lowest energy that is looked at, so no onset is given. A clear window, in which it stays under 1 just above the plasmon, is looked for only where the plasmon lies under 5 eV.", "The absorption of a small sphere of it in water has no strong, clear peak between 0.5 and 5 eV, but rises to 77 μm² per μm³ by 5 eV. The sphere's plasmon needs ε₁ near −3.5 and a small ε₂.", "From 3.97 eV to 4.36 eV, ε₁ is negative for one polarisation and positive for another, and that is the widest of several such stretches. But to count as hyperbolic it has to be larger in size than ε₂ in both, and no such range is 0.05 eV wide. Within that stretch it comes nearest at 4.22 eV, where ε is 0.92 + 8.9i across c and −1.0 + 10i along c."]}, "run_times": {"this_property": ["r²SCAN single point with independent-particle optics (9 atoms, 432 k-points, 128 bands, k·p interpolation between the k-points): 84 s on 4 vCPUs (AMD EPYC)."]}}